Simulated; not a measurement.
{"formula": "Ti3TaCo4", "space_group": "R-3m", "property": "Bader charges", "method": {"name": "r²SCAN, with Bader's analysis of the density", "program": "our DFT code", "known_error": "In our tests on over 100 crystals, our DFT code's and VASP's mean charges of an element differed by 0.01 e in the median, and by about 0.3 e at most, in perchlorates, where our DFT code's match a calculation with all the electrons."}, "notes": ["Sites are numbered by element in the order of the structure's list, and are given only where an element's atoms differ by 0.05 e or more.", "A Bader charge is not an oxidation state: in a salt it's usually smaller, and in an alloy it also counts how the atoms share the space.", "Our own script averages the atoms' charges, and gives any maximum of the density on a bond between two like atoms of a non-metal or metalloid to those atoms.", "Electrons between the atoms, as in an electride, count as an atom's unless the density has a maximum there.", "The values leave out spin–orbit coupling.", "The remaining notes are on the crystal's structure and ground state.", "r²SCAN puts the magnetic metals Cr, Fe and Co too low in energy beside many of their compounds, so one that has been made can seem unstable, most of all where that element is among its competing phases.", "r²SCAN can give a metal moments that are too large, or that the real one lacks, and can choose the wrong order."], "values": {"mean_charges_e": {"Ti": 1.34, "Ta": 0.77, "Co": -1.19}, "charges_of_unlike_sites_e": {"Co1": -1.13, "Co2": -1.26}, "mean_basin_volumes_Å3": {"Ti": 9.9, "Ta": 15.2, "Co": 16.1}}, "structure": {"cell": {"a": 4.255, "c": 20.848}, "sites": [["Ti", "3a", 0, 0, 0], ["Ti", "6c", 0, 0, 0.251], ["Ta", "3b", 0, 0, 0.5], ["Co", "6c", 0, 0, 0.1244], ["Co", "6c", 0, 0, 0.3744]], "relaxed_in": "r²SCAN", "starting_structure": "a calculated one from the Alexandria database"}, "ground_state": {"method": "r²SCAN", "program": "our DFT code", "energy_above_hull_meV_per_atom": 13, "magnetic_order": "ferromagnetic"}, "run_times": {"this_property": ["Our DFT code, r²SCAN single point with Bader charges (8 atoms, 864 k-points, spin-polarised): 87 s on 4 vCPUs (AMD EPYC)."]}}